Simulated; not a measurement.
{"formula": "Ti5CN4", "space_group": "R-3m", "property": "phonon spectrum", "method": {"name": "harmonic phonons by finite displacements in r²SCAN", "program": "The DFT code for the forces and phonopy 4.13 for the interpolation, with our own scripts for the force constants and sums", "known_error": "In our tests on crystals that r²SCAN makes metals without moments, the entropy at 298 K was typically 2% from the measured one and at worst 13% too low (13 crystals), the highest optical frequency at Γ, without any longitudinal shift, typically 4% and at worst 14% (14), and the zone's boundary wasn't tested."}, "notes": ["The force constants are from frozen waves at 8 distinct wavevectors, on a superlattice that is at least 12 Å across.", "The electrons are smeared by 0.15 eV, which weakens any anomaly that comes from the Fermi surface.", "The sums over the modes are given whether or not the crystal survives to each temperature, and leave out anharmonicity, thermal expansion and the electrons' part.", "The k-points can move a metal's low modes far: in our tests a denser mesh raised one by half in one metal, and made a large imaginary one real in another.", "An instability that the Fermi surface causes between the calculated wavevectors could be missed, as could a weak one to a uniform strain.", "The Debye temperature is that of a Debye spectrum with the same mean frequency, and can lie far from the usual one, which rests on the sound waves.", "The dispersion's lines are in the reciprocal axes of the conventional cell, and run from Γ up to the wave that doubles the primitive cell. A point with * is interpolated, which is least sure for the lowest branches, and can make a real mode imaginary.", "Wavevectors q are in the reciprocal axes of the conventional cell."], "values": {"has_imaginary_modes": false, "highest_frequency_cm-1": 702, "optical_frequencies_at_gamma_cm-1": [146, 146, 152, 152, 189, 189, 216, 216, 242, 250, 302, 378, 497, 497, 501, 501, 522, 533, 533, 534, 534, 548, 560, 589, 623, 623, 676], "frequencies_at_zone_boundary_cm-1": {"q = (0, 0, 3/2)": [83, 83, 84, 84, 132, 135, 177, 177, 190, 190, 214, 214, 301, 306, 368, 496, 496, 502, 502, 529, 533, 534, 534, 534, 534, 567, 587, 623, 623, 678], "q = (1/2, 0, 1/2)": [182, 189, 215, 228, 244, 245, 252, 269, 276, 284, 288, 310, 318, 348, 386, 514, 515, 528, 529, 534, 535, 539, 545, 553, 559, 582, 585, 623, 626, 702], "q = (0, 1/2, 1)": [185, 191, 212, 215, 245, 257, 263, 266, 273, 279, 285, 317, 318, 345, 387, 514, 514, 528, 530, 531, 534, 541, 545, 557, 557, 574, 591, 623, 626, 702]}, "dispersion_cm-1": {"(ζ, 0, 0)": {"ζ = 0": [0, 0, 0, 146, 146, 152, 152, 189, 189, 216, 216, 242, 250, 302, 378, 497, 497, 501, 501, 522, 533, 533, 534, 534, 548, 560, 589, 623, 623, 676], "ζ = 3/4": [168, 176, 178, 184, 189, 214, 230, 247, 253, 258, 259, 273, 297, 309, 357, 499, 504, 505, 514, 523, 530, 531, 538, 539, 555, 560, 571, 622, 643, 656], "ζ = 3/2": [185, 191, 212, 215, 245, 257, 263, 266, 273, 279, 285, 317, 318, 345, 387, 514, 514, 528, 530, 531, 534, 541, 545, 557, 557, 574, 591, 623, 626, 702]}, "(ζ, ζ, 0)": {"ζ = 0": [0, 0, 0, 146, 146, 152, 152, 189, 189, 216, 216, 242, 250, 302, 378, 497, 497, 501, 501, 522, 533, 533, 534, 534, 548, 560, 589, 623, 623, 676], "ζ = 1/3*": [196, 203, 215, 228, 231, 260, 267, 272, 284, 287, 303, 308, 325, 325, 345, 519, 519, 528, 531, 535, 540, 541, 544, 544, 557, 559, 560, 621, 661, 661], "ζ = 1/2": [185, 191, 212, 215, 245, 257, 263, 266, 273, 279, 285, 317, 318, 345, 387, 514, 514, 528, 530, 531, 534, 541, 545, 557, 557, 574, 591, 623, 626, 702]}, "(0, 0, ζ)": {"ζ = 0": [0, 0, 0, 146, 146, 152, 152, 189, 189, 216, 216, 242, 250, 302, 378, 497, 497, 501, 501, 522, 533, 533, 534, 534, 548, 560, 589, 623, 623, 676], "ζ = 3/4*": [43, 43, 67, 119, 119, 170, 170, 189, 189, 194, 215, 215, 285, 304, 373, 497, 497, 502, 502, 524, 533, 533, 534, 534, 541, 564, 588, 623, 623, 677], "ζ = 3/2": [83, 83, 84, 84, 132, 135, 177, 177, 190, 190, 214, 214, 301, 306, 368, 496, 496, 502, 502, 529, 533, 534, 534, 534, 534, 567, 587, 623, 623, 678]}}, "density_of_states": {"bin_width_cm-1": 40, "percent_of_modes": [0, 0, 1, 2, 9, 9, 12, 11, 4, 2, 0, 0, 10, 24, 6, 6, 3, 1]}, "mean_frequency_cm-1": 404, "mean_frequency_by_element_cm-1": {"Ti": 263, "C": 627, "N": 525}, "debye_temperature_of_the_mean_frequency_K": 776, "widest_gap_cm-1": 108, "branch_groups": [{"branches": 15, "range_cm-1": [0, 387], "kinetic_energy_percent": {"Ti": 96}}, {"branches": 12, "range_cm-1": [495, 591], "kinetic_energy_percent": {"N": 95}}, {"branches": 3, "range_cm-1": [621, 702], "kinetic_energy_percent": {"C": 92}}], "zero_point_energy_meV_per_atom": 75.2, "vibrational_free_energy_meV_per_atom": {"50 K": 75, "100 K": 75, "200 K": 69, "298 K": 58, "600 K": -13, "1000 K": -160}, "vibrational_entropy_J_per_K_mol_atoms": {"50 K": 0.2, "100 K": 2.0, "200 K": 8.3, "298 K": 14.6, "600 K": 29.2, "1000 K": 41.2}, "isochoric_heat_capacity_J_per_K_mol_atoms": {"50 K": 0.9, "100 K": 5.2, "200 K": 13.3, "298 K": 18.1, "600 K": 22.8, "1000 K": 24.1}, "isochoric_specific_heat_at_298_K_J_per_g_K": 0.587, "mean_on_site_force_constant_N_per_m": {"Ti": 213, "C": 282, "N": 231}, "rms_displacement_along_one_axis_at_298_K_Å": {"Ti": 0.056, "C": 0.055, "N": 0.057}, "rms_displacement_along_one_axis_at_0_K_Å": {"Ti": 0.038, "C": 0.049, "N": 0.049}, "rms_displacement_by_axis_at_298_K_Å": {"Ti": {"c": 0.055, "perpendicular to c": 0.056}, "C": {"c": 0.056, "perpendicular to c": 0.055}, "N": {"c": 0.057, "perpendicular to c": 0.057}}}, "structure": {"cell": {"a": 3.007, "c": 36.798}, "sites": [["Ti", "3a", 0, 0, 0], ["Ti", "6c", 0, 0, 0.1998], ["Ti", "6c", 0, 0, 0.3994], ["C", "3b", 0, 0, 0.5], ["N", "6c", 0, 0, 0.0988], ["N", "6c", 0, 0, 0.3001]], "relaxed_in": "r²SCAN", "starting_structure": "a calculated one from the Materials Project"}, "ground_state": {"method": "r²SCAN", "program": "dft", "energy_above_hull_meV_per_atom": 11, "magnetic_order": "none"}, "notes_on_the_results": {"notes": ["The zone's boundary is listed only where a wave doubles the cell. The softest mode there has 81% of its kinetic energy on Ti and 11% on N, and moves the atoms mostly perpendicular to c."]}, "run_times": {"this_property": ["r²SCAN single point, 39 runs: from 10 s (10 atoms, 1,024 k-points) to 5.6 min (20 atoms, 512 k-points) on 4 vCPUs, summing to 1.7 h.", "r²SCAN single point, 22 runs: from 38 s (20 atoms, 512 k-points) to 3.2 min (40 atoms, 256 k-points) on 16 vCPUs, summing to 45 min.", "r²SCAN single point, 15 runs (40 atoms, 256 k-points): 6 s each on one H100 GPU, summing to 88 s.", "phonopy, phonon spectrum and thermal properties from given force constants (10 atoms): 3 s on 4 vCPUs (AMD EPYC).", "phonopy, phonon density of states from given force constants (10 atoms): 1 s on 4 vCPUs (AMD EPYC).", "phonopy, phonon dispersion from given force constants (10 atoms): 2 s on 4 vCPUs (AMD EPYC).", "Together these used 19 vCPU-hours and 88 s of an H100."]}}